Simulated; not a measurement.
{"series": "Interstitial Be at the dislocations of AlAs", "what_changes": "the dislocation", "about": "These values are gathered from the members' own records, and the series may have further members that aren't given here. A pair of members is compared in the methods that have both. The methods disagree on it if two put it in opposite orders, each by more than any stated margin, and it's otherwise too close to tell if one is within that margin. Signs are counted likewise. A percentage is null where the mean size is within the margin. Agreement between methods doesn't show that they're right.", "quantities": [{"quantity": "the binding energy at the best place found, with the Fermi level at mid-gap unless a note says otherwise, in eV (positive for attraction)", "methods_and_checks": ["Plane-wave PAW DFT, on periodic arrays of dislocations 1 to 4 nm apart. r²SCAN relaxed the structures, and the other methods are single points. This kind of calculation missed its small check against measurements. In Si, r²SCAN binds neutral O 44% and neutral B 90% more strongly than measured, and neutral Au 53% more weakly, though measurements average over sites. A weaker check of sites, mostly against images of nitride alloys, passed with 9 of 10: in eight cases in GaN, AlN and diamond (four from one experiment) r²SCAN puts the solute on the observed side of the core, as its size alone would, and in GaN it picks the dislocation that gathers more Al, but not the one that gathers more Mg. Binding energies in other hosts, and the charge levels, are unchecked."], "members": [{"member": "90° Shockley partial (Al core; double period)", "note": "Its charge is +2 at the core and +2 in the perfect crystal. Its record lists doubts."}, {"member": "90° Shockley partial (As core; double period)", "note": "Its charge is −2 at the core and +2 in the perfect crystal. Its record lists doubts.", "r²SCAN": 2.46, "HSE06": 1.99, "dielectric-dependent r²SCAN hybrid": 2.4}, {"member": "30° Shockley partial (Al core)", "note": "Its charge is +2 at the core and +2 in the perfect crystal. Its record lists doubts.", "dielectric-dependent r²SCAN hybrid": 0.9}, {"member": "30° Shockley partial (As core)", "note": "Its charge is 0 at the core and +2 in the perfect crystal. Its record lists doubts.", "r²SCAN": 2.21, "HSE06": 1.94, "dielectric-dependent r²SCAN hybrid": 2.2}, {"member": "perfect 60° dislocation (Al core)", "note": "Its charge is 0 at the core and +2 in the perfect crystal. Its record lists doubts.", "r²SCAN": 1.26, "HSE06": 1.11, "dielectric-dependent r²SCAN hybrid": 1.1}, {"member": "perfect 60° dislocation (As core)", "note": "Its charge is 0 at the core and +2 in the perfect crystal.", "r²SCAN": 2.3, "HSE06": 2.06, "dielectric-dependent r²SCAN hybrid": 2.32}]}]}